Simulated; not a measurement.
{"formula": "Bi3FeMo2O12", "space_group": "C2/c", "property": "relaxed structure and ground state", "method": {"name": "r²SCAN", "program": "dft", "spin_orbit_shift_from": {"band gap": "r²SCAN+SOC", "formation energy": "r²SCAN+SOC"}, "in_general": "The crystal is relaxed with density functional theory in a plane-wave PAW code, using r²SCAN, a meta-GGA functional, with spin. DFT starts from a learned potential's guess (PET-MAD or PET-OMat) where that lies near the starting structure, and from the starting structure too where the guess goes far. A few collinear magnetic orders are tried wherever a moment survives, and the relaxation keeps the starting symmetry unless such an order lowers it. All this is at 0 K, for perfectly ordered crystals, without zero-point energy, spin–orbit coupling, a Hubbard U or long-range dispersion forces."}, "structure": {"cell": {"a": 16.935, "b": 11.666, "c": 5.282, "beta": 107.51}, "sites": [["Bi", "4e", 0, 0.1534, 0.25], ["Bi", "8f", 0.1512, 0.3875, 0.4061], ["Fe", "4e", 0, 0.6209, 0.25], ["Mo", "8f", 0.1685, 0.1275, 0.9242], ["O", "8f", 0.0493, 0.2955, 0.5272], ["O", "8f", 0.0877, 0.4573, 0.0022], ["O", "8f", 0.0917, 0.0465, 0.6963], ["O", "8f", 0.1155, 0.2086, 0.1187], ["O", "8f", 0.2169, 0.2123, 0.7398], ["O", "8f", 0.2466, 0.0415, 0.1421]], "relaxed_in": "r²SCAN", "starting_structure": "a calculated one from the Materials Project", "before_relaxation": {"space_group": "C2/c", "cell": {"a": 17.137, "b": 11.834, "c": 5.348, "beta": 107.61}, "sites": [["Bi", "4e", 0, 0.1559, 0.25], ["Bi", "8f", 0.1519, 0.3876, 0.41], ["Fe", "4e", 0, 0.6181, 0.25], ["Mo", "8f", 0.1681, 0.1284, 0.9244], ["O", "8f", 0.0498, 0.2967, 0.5293], ["O", "8f", 0.0879, 0.4585, 0.0076], ["O", "8f", 0.0904, 0.0475, 0.6969], ["O", "8f", 0.1158, 0.2095, 0.1231], ["O", "8f", 0.2167, 0.2124, 0.737], ["O", "8f", 0.247, 0.0416, 0.1417]]}}, "values": {"volume_Å3_per_atom": 13.82, "density_g_per_cm3": 7.12, "formation_energy_eV_per_atom": -1.781, "cohesive_energy_eV_per_atom": 4.94, "band_gap_eV": 2.24, "formation_energy_with_spin_orbit_eV_per_atom": -1.697, "band_gap_with_spin_orbit_eV": 2.16, "magnetic_order": "antiferromagnetic", "net_spin_moment_μB_per_formula_unit": 0.0, "largest_atomic_spin_moment_μB": 3.74}, "notes_on_the_results": {"notes": ["Relaxed Bi₃FeMo₂O₁₂: space group C2/c, 36 atoms in the primitive cell, 13.82 Å³ per atom, 7.12 g/cm³", "Neighbours: Bi1 has 8 O (4 at 2.20 to 2.35 and 4 at 2.71 to 2.86 Å). Bi2 has 8 O at 2.23 to 2.82 Å. Fe has 4 O at 1.90 Å [FeO₄ tetrahedron, angles 102 to 123°]. Mo has 4 O (2 at 1.76, 1 at 1.78 and 1 at 1.82 Å) [MoO₄ tetrahedron, angles 106 to 114°]. O1 and O2 have 1 Fe at 1.90 Å and 2 Bi at 2.20 to 2.28 Å. O3, O5 and O6 have 1 Mo at 1.76 to 1.78 Å and 2 Bi at 2.56 to 2.86 Å. O4 has 1 Mo at 1.82 Å and 2 Bi at 2.35 and 2.54 Å. The shortest Bi–Fe distance is 3.56 Å, Bi–Bi 3.66 Å, Bi–Mo 3.76 Å, Fe–Fe 3.86 Å and Mo–Mo 3.89 Å.", "Formation energy: −1.781 eV per atom, from rhombohedral Bi (space group R-3m), ferromagnetic bcc Fe (space group Im-3m), bcc Mo (space group Im-3m) and O₂ molecules.", "Magnetism: antiferromagnetic, with no net moment. Spins are opposed in half of the Fe–Fe pairs at 3.86 Å and in all at 5.28 Å. The spins form (1 1 −1) layers 1.2 to 3.6 Å apart, two up and two down. The moments within atomic spheres, whose radii are about 0.4 of each atom's shortest bond and so grow with it, are Fe ±3.74, O1 ±0.14, O2 ±0.14 μB.", "This is the lowest state found from ten collinear starts. On the structure relaxed from parallel spins, rougher runs with fewer k-points give the states these energies in meV per Fe, by the share of Fe–Fe pairs that are opposed: this order (half at 3.86 Å and none at 8.62 Å), −6.4; half at 3.86 Å and half at 8.62 Å, −6.4; half at 3.86 Å and all at 8.62 Å, −6.4; all at 3.86 Å and all at 8.62 Å, −2.5; parallel, 0. With the full k-points, and relaxed only where that promised a gain, this state lies 6.4 meV per Fe below parallel spins. Relaxing this order promised next to no gain, so its structure is the one to which the parallel start relaxed. The list leaves out further states, from −2.5 up.", "Band gap (r²SCAN): 2.24 eV. Whether it is direct is left open, since the calculated cell, of 72 atoms, is nearly 6 copies of a smaller one, whose bands it folds together.", "Band gap in r²SCAN, with spin–orbit coupling: 2.16 eV, against 2.24 eV without it.", "Spin moments in μB with the coupling (and without it, on the same k-mesh), given without their signs, and started from the ground state's own along c: Fe 3.73 (3.74). Orbital moments aren't counted.", "In r²SCAN the coupling raises the formation energy by 0.084 eV per atom, to −1.697."]}, "run_times": {"this_calculation": ["The learned potential PET-OMat, first guess at the structure, which DFT may not use (36 atoms): 9 s on 4 vCPUs (Intel Xeon).", "r²SCAN single point, 6 runs: from 9 s (36 atoms, 12 k-points, light settings) to 47 s (72 atoms, 6 k-points, spin-polarised, light settings) on 4 vCPUs, summing to 2.9 min.", "r²SCAN single point, 10 runs (spin-polarised): from 7 s (36 atoms, 16 k-points, light settings) to 61 s (72 atoms, 8 k-points, light settings) on 16 vCPUs, summing to 4.7 min.", "r²SCAN single point (72 atoms, 48 k-points, spin-polarised): 7 s on one H100 GPU.", "r²SCAN relaxation (36 atoms, 24 k-points, spin-polarised, 9 steps): 5 s on one H100 GPU.", "r²SCAN single point with band energies, 2 runs (72 atoms, 48 k-points, spin-polarised): 2.2 min (bands at 36 k-points) and 7.8 min (bands at 45 k-points) on 16 vCPUs.", "r²SCAN single point with band energies (72 atoms, 48 k-points, bands at 45 k-points, spin-polarised): 8 s on one H100 GPU.", "r²SCAN+SOC single point with band energies (72 atoms, 8 k-points, bands at 13 k-points): 45 min on 16 vCPUs (Intel Xeon).", "Together these used 16 vCPU-hours and 20 s of an H100."]}}